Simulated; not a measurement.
{"formula": "YCu2Sn", "space_group": "P6_3/mmc", "property": "relaxed structure and formation energy", "method": {"name": "r²SCAN", "program": "dft", "known_error": "On alloys and other crystals with few anions or none in our tests, it missed measured formation enthalpies by 0.05 eV per atom and volumes by 1.5% on average. Its competing phases and elements may have used any of our builds. Put on one zero, their energies agreed within 0.13 meV per atom in nine of ten, but about one magnetic run in fifty ended in another state."}, "notes": ["A learned potential took the relaxation's first steps, and DFT finished it. No distortion of lower symmetry was looked for, except any that an order of spins or orbitals brings, so the crystal may be unstable against one.", "The values with spin–orbit coupling rest on a further run, with no atom moved. All the others leave it out.", "The hull is built from a list of measured and predicted phases of these elements, in the same method. Most of those were relaxed by a learned potential and then loosely by DFT, which in a few left the potential's cell as it was.", "In our tests the cohesive energies of 22 transition metals missed by 0.4 eV per atom on average, and a compound carries its elements' errors in proportion.", "The states at the Fermi level are averaged over about 0.1 eV.", "The formation energy is relative to hcp Y (ferromagnetic in r²SCAN, unlike the real metal; the moments lower that metal by about 40 meV per Y atom), fcc Cu and grey Sn.", "r²SCAN puts grey tin, the reference for Sn, about 0.1 eV per atom too far below white tin, the metal (against the real difference in Mehl et al., arXiv:2010.07168). So a metal's formation energy can be about 0.1 eV too high for each Sn atom, as our fit to measured intermetallics also finds, with a wide scatter. That changes its energy above the hull only where elemental Sn is a competing phase."], "structure": {"cell": {"a": 4.42, "c": 8.779}, "sites": [["Y", "2c", "1/3", "2/3", 0.25], ["Cu", "4f", "1/3", "2/3", 0.5985], ["Sn", "2a", 0, 0, 0]], "relaxed_in": "r²SCAN", "before_relaxation": {"source": "a calculated one from the Alexandria database", "space_group": "P6_3/mmc", "cell": {"a": 4.487, "c": 8.711}, "sites": [["Y", "2c", "1/3", "2/3", 0.25], ["Cu", "4f", "1/3", "2/3", 0.6005], ["Sn", "2a", 0, 0, 0]]}}, "values": {"formation_energy_eV_per_atom": -0.433, "energy_above_hull_meV_per_atom": 78, "cohesive_energy_eV_per_atom": 4.23, "band_gap_eV": 0.0, "states_at_fermi_level_per_eV_per_atom": 0.47, "unenhanced_sommerfeld_coefficient_mJ_per_K2_per_mol_of_atoms": 1.1, "density_g_per_cm3": 7.48, "volume_Å3_per_atom": 18.57, "magnetic_order": "none", "formation_energy_with_spin_orbit_eV_per_atom": -0.433, "band_gap_with_spin_orbit_eV": 0.0, "states_at_fermi_level_with_spin_orbit_per_eV_per_atom": 0.46, "dimensions_of_bonding": 3, "is_polar": false, "nearest_neighbours_Å": {"Cu–Cu": 2.66, "Cu–Sn": 2.69, "Y–Cu": 2.88}, "neighbours": {"Y": "8 Cu (6 at 2.88 and 2 at 3.06 Å) and 6 Sn at 3.37 Å", "Cu": "4 Cu (1 at 2.66 and 3 at 3.08 Å), 3 Sn at 2.69 Å and 4 Y (3 at 2.88 and 1 at 3.06 Å)", "Sn": "6 Cu at 2.69 Å and 6 Y at 3.37 Å"}, "lowest_mixture_of_other_formulas": [{"formula": "YCuSn", "space_group": "F-43m", "share_of_atoms": 0.75, "formation_energy_eV_per_atom": -0.681, "structure_is_from": "our own calculations"}, {"formula": "Cu", "share_of_atoms": 0.25}], "energy_above_that_mixture_meV_per_atom": 78}, "notes_on_the_results": {"notes": ["Another structure of this formula, one built by analogy with a form of PmCu₂Sn, in space group Fm-3m, lies 70 meV per atom above the crystal.", "No lower state came from starting with parallel or opposed spins."]}, "run_times": {"relaxation_and_ground_state": ["The learned potential PET-MAD, first guess at the structure, which DFT may not use (8 atoms): 14 s on 4 vCPUs (AMD EPYC).", "r²SCAN single point, 8 runs: from 5 s (8 atoms, 256 k-points, light settings) to 42 s (16 atoms, 128 k-points, spin-polarised, light settings) on 4 vCPUs, summing to 2.3 min.", "r²SCAN single point, 2 runs (16 atoms, 128 k-points, spin-polarised, light settings): 11 to 14 s each on 16 vCPUs (AMD EPYC).", "r²SCAN relaxation (8 atoms, 405 k-points, 5 steps): 22 s on 4 vCPUs (Intel Xeon).", "r²SCAN single point with band energies (8 atoms, 405 k-points, bands at 147 k-points): 27 s on 4 vCPUs (Intel Xeon).", "r²SCAN single point with density of states (8 atoms, 196 k-points, 1,568-point k-mesh for the density of states): 39 s on 4 vCPUs (Intel Xeon).", "r²SCAN+SOC single point with density of states (8 atoms, 196 k-points, 1,568-point k-mesh for the density of states): 17 s on 16 vCPUs (AMD EPYC).", "Together these used 27 vCPU-minutes."]}}